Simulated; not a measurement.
{"formula": "NbNi4P16", "space_group": "C2/c", "property": "Bader charges", "method": {"name": "r²SCAN, with Bader's analysis of the density", "program": "our DFT code", "known_error": "In our tests on over 100 crystals, our DFT code's and VASP's mean charges of an element differed by 0.01 e in the median, and by about 0.3 e at most, in perchlorates, where our DFT code's match a calculation with all the electrons."}, "notes": ["Sites are numbered by element in the order of the structure's list, and are given only where an element's atoms differ by 0.05 e or more.", "A Bader charge is not an oxidation state: in a salt it's usually smaller, and in an alloy it also counts how the atoms share the space.", "Our own script averages the atoms' charges, and gives any maximum of the density on a bond between two like atoms of a non-metal or metalloid to those atoms.", "Electrons between the atoms, as in an electride, count as an atom's unless the density has a maximum there."], "values": {"mean_charges_e": {"Nb": 1.39, "Ni": 0.23, "P": -0.14}, "charges_of_unlike_sites_e": {"P1": -0.22, "P2": -0.22, "P3": -0.22, "P4": -0.18, "P5": -0.05, "P6": -0.07, "P7": -0.09, "P8": -0.12}, "mean_basin_volumes_Å3": {"Nb": 12.7, "Ni": 10.7, "P": 15.9}}, "structure": {"cell": {"a": 19.727, "b": 5.71, "c": 11.197, "beta": 100.72}, "sites": [["Nb", "4e", 0, 0.1056, 0.25], ["Ni", "8f", 0.1073, 0.4048, 0.5739], ["Ni", "8f", 0.2494, 0.0555, 0.1291], ["P", "8f", 0.0034, 0.2441, 0.6043], ["P", "8f", 0.0638, 0.2219, 0.0797], ["P", "8f", 0.0633, 0.4512, 0.3693], ["P", "8f", 0.1234, 0.0021, 0.8397], ["P", "8f", 0.1423, 0.0369, 0.5421], ["P", "8f", 0.142, 0.3691, 0.7814], ["P", "8f", 0.2126, 0.4362, 0.0535], ["P", "8f", 0.2225, 0.1629, 0.3132]], "relaxed_in": "r²SCAN", "starting_structure": "a calculated one from the Materials Project"}, "ground_state": {"method": "r²SCAN", "program": "our DFT code", "energy_above_hull_meV_per_atom": 2, "magnetic_order": "none"}, "run_times": {"this_property": ["Our DFT code, r²SCAN single point with Bader charges (42 atoms, 160 k-points): 97 s on 16 vCPUs (AMD EPYC)."]}}